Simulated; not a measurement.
{"formula": "SrMg2Ni2", "space_group": "I4/mmm", "property": "optical response and colour of a metal", "method": {"name": "r²SCAN", "program": "dft", "known_error": "In our tests on 21 metals, its reflectance near 633 nm missed the measured one by 4 percentage points in the median, but by 19 to 28 in copper, TiN and AuAl₂, and in an earlier test by 38 in VN."}, "notes": ["The spectrum is that of independent particles, without local fields or spin–orbit coupling. The free electrons' damping isn't calculated, but taken as 0.1 eV. The transitions between bands are smeared by 0.1 eV, and their lifetimes, which would smooth peaks and dips, are left out.", "A reflectance is a flat surface's at normal incidence, and the colour is that of its mirror reflection in daylight. They and ε are means over polarisations. The film is free-standing and has that mean ε, and the sunlight is AM1.5G. The sphere is far smaller than the wavelength, and a value for a range is a mean over photon energy.", "The lowest plasmon is taken as the first energy at which ε₁ rises through zero with an ε₂ under 2, or under 5 if that zero is sharp. The strongest peak of energy loss can lie far higher. Over 8 eV ε₁ often grazes zero, so the plasmon can be many eV wide, and another zero could have counted. Its energy hasn't been tested against measurement."], "structure": {"cell": {"a": 4.268, "c": 11.099}, "sites": [["Sr", "2a", 0, 0, 0], ["Mg", "4d", 0, 0.5, 0.25], ["Ni", "4e", 0, 0, 0.3968]], "relaxed_in": "r²SCAN", "starting_structure": "a calculated one from the Alexandria database"}, "values": {"unscreened_plasma_energy_of_free_electrons_eV": 4.4, "least_unscreened_plasma_energy_over_polarisations_eV": 3.83, "polarisation_of_plasmon_and_onset": "along c", "lowest_plasmon_eV": 9.34, "interband_onset_eV": null, "reflectance_percent": {"450 nm": 65, "550 nm": 63, "633 nm": 63, "650 nm": 63}, "permittivity_at_633_nm": {"ε1": -7.4, "ε2": 21}, "interband_ε2": {"0.5 eV": 45, "0.75 eV": 21, "1 eV": 23, "1.25 eV": 28, "1.5 eV": 25, "2 eV": 20, "3 eV": 9.1, "5 eV": 2.0}, "plasmonic_quality_−ε1/ε2_at_633_nm": 0.35, "colour_CIELAB": {"L*": 84, "a*": 0, "b*": -2, "C*": 2}, "sunlight_absorbed_by_an_opaque_piece_percent": 35, "daylight_through_a_10_nm_film_percent": 23, "width_of_hyperbolic_range_eV": 0.0, "absorption_of_a_small_sphere_in_water_um2_per_um3": {"400 to 700 nm": 17, "700 to 1350 nm": 4.8}, "mean_interband_ε2_from_800_to_2500_nm": 26}, "ground_state": {"method": "r²SCAN", "program": "dft", "energy_above_hull_meV_per_atom": 127, "magnetic_order": "none"}, "notes_on_the_results": {"notes": ["The free electrons' plasma energy is 4.40 eV (3.8 across c and 5.4 along c). The plasmon is given for light polarised along c, where the crystal conducts best. With the transitions between bands, the lowest plasmon lies at 9.34 eV, where that polarisation's ε₁ rises through zero and ε₂, with the free electrons' part, is 0.77. By axis, the lowest plasmons are: 7.67 eV (a zero at 0.84 eV is too damped) across c and none under 8 eV along c.", "Up to 8 eV, the mean ε₂ of the transitions between bands has a local peak of 28 at 1.2 eV. For light polarised along c, the ε₂ of the transitions between bands is already over 1 at 0.3 eV, the lowest energy that is looked at, so no onset is given. A clear window, in which it stays under 1 just above the plasmon, is looked for only where the plasmon lies under 5 eV.", "At 633 nm, depending on the polarisation, it reflects 61% across c and 66% along c, a contrast of 5 points.", "Between 0.5 and 5 eV, a small sphere of it in water absorbs with its most prominent peak at 4.72 eV, where its cross-section for each volume is 211 μm² per μm³ and ε is −2.6 + 1.5i for the polarisation that absorbs most. The sphere's plasmon needs ε₁ near −3.5 and a small ε₂.", "From 0.85 eV to 1.63 eV, ε₁ is negative for one polarisation and positive for another, and that is the widest of several such stretches. But to count as hyperbolic it has to be larger in size than ε₂ in both, and no such range is 0.05 eV wide. Within that stretch it comes nearest at 1.00 eV, where ε is 11 + 24i across c and −29 + 26i along c."]}, "run_times": {"this_property": ["r²SCAN single point with independent-particle optics (5 atoms, 576 k-points, 79 bands, k·p interpolation between the k-points): 1.9 min on 4 vCPUs (Intel Xeon)."]}}